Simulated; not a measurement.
{"formula": "MgNiF5", "space_group": "P2_1/c", "property": "orbital make-up of the electronic states", "method": {"name": "r²SCAN+U (U = 2.4 eV on Ni), with Löwdin's projections of the states", "program": "our DFT code", "known_error": "In our tests on eleven compounds of Cr to Ni, VASP's U, which acts on other orbitals than our DFT code's, gave the d states 1 to 9 points more of the valence edge, in one made the lowest empty state another band's, and moved the d states' centre up by up to 0.4 eV and the anion's p down by up to 0.6 in the five where those were compared, while another choice of orbitals often changes a share by 10 to 60% of itself."}, "notes": ["Our DFT code projects the states on free atoms' orbitals, made orthogonal by Löwdin's method, and our own script averages over energy, so counts and shares are approximate.", "A shell's centre is the mean energy of the middle 80% of its filled states, over all its element's atoms, and its marks are the means around their 10% and 90% points. Its count includes its share of the bonds, so a formally empty shell has one too.", "What a shell has below the lowest energy that is counted, as in the 2s bands of N, O and F, is left out, so its count can be short.", "Energies are from the valence-band top, and states are counted down to −12 eV. A shell may have gaps between its marks, so its centre is a mean and needn't be a level. Weight in a distant band can pull a mark far out, and the centre too.", "The U lowers the filled states of the shell that it acts on and raises the empty ones, so these figures depend on its size.", "The shares of the highest filled and the lowest empty state are means over any states that are degenerate with them. Those within 0.3 eV can differ, since a flatter band nearby can outweigh that state.", "The rest of the states lies in shells that aren't named, such as most elements' outer s, or in no orbital, as between the atoms. Most metals' empty p shells aren't projected on, so their neighbours' counts and shares take in part of that weight.", "The remaining notes are on the crystal's structure and ground state.", "In our tests on five chlorides and bromides, the gap in r²SCAN with a U was up to 1.5 eV too narrow. We have tested no fluoride, whose gap may be several eV too narrow.", "r²SCAN+U can choose the wrong magnetic order, or give one to a crystal that really has none."], "caution": "The crystal's structure or ground state is in some doubt; see the notes after the results.", "structure": {"cell": {"a": 4.872, "b": 9.286, "c": 7.429, "beta": 110.76}, "sites": [["Mg", "4e", 0.0326, 0.0141, 0.2338], ["Ni", "4e", 0.383, 0.2427, 0.625], ["F", "4e", 0.0711, 0.1243, 0.599], ["F", "4e", 0.1407, 0.1093, 1.0094], ["F", "4e", 0.3034, 0.6436, 0.3444], ["F", "4e", 0.3353, 0.1686, 0.3623], ["F", "4e", 0.3855, 0.5997, 0.7556]], "relaxed_in": "r²SCAN+U (U = 2.4 eV on Ni)", "starting_structure": "a calculated one from the Materials Project"}, "values": {"filled_shells": {"Ni 3d": {"electrons_per_atom": 7.8, "centre_eV": -2.85, "lower_mark_eV": -5.0, "upper_mark_eV": -0.5}, "F 2p": {"electrons_per_atom": 5.7, "centre_eV": -2.36, "lower_mark_eV": -4.7, "upper_mark_eV": -0.6}}, "shares_within_0.3_eV_of_the_valence_band_top_percent": {"F 2p": 64, "Ni 3d": 34, "the rest": 2}, "shares_within_0.3_eV_of_the_conduction_band_bottom_percent": {"Ni 3d": 54, "F 2p": 43, "the rest": 3}, "shares_of_the_highest_filled_state_percent": {"F 2p": 65, "Ni 3d": 33, "the rest": 1}, "shares_of_the_lowest_empty_state_percent": {"Ni 3d": 56, "F 2p": 39, "the rest": 4}}, "ground_state": {"method": "r²SCAN+U", "program": "our DFT code", "energy_above_hull_meV_per_atom": 44, "magnetic_order": "antiferromagnetic"}, "notes_on_the_results": {"notes": ["The remaining notes are on the crystal's structure and ground state.", "The electrons with a U may settle in several states, and this is the lowest that a search found in this cell."]}, "run_times": {"this_property": ["Our DFT code, r²SCAN+U single point with density of states (28 atoms, 72 k-points, 576-point k-mesh for the density of states, spin-polarised): 12 min on 16 vCPUs (AMD EPYC)."]}}